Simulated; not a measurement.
{"formula": "BaAg2MgV2O8", "space_group": "P-3", "property": "point defect", "of": {"defect": "Ho on Ag's site"}, "method": {"name": "HSE06 supercell at one k-point, with the atoms held where r²SCAN left them after a search in PBEsol, and corrected for its size, with the 4f electrons of Ho held in the core, as many as Ho³⁺ has", "program": "VASP 6.6.1, with our DFT code for the band gap and the permittivities, and pydefect 0.10.1 for the correction", "known_error": "This sort of defect wasn't checked systematically, but donors' levels deeper than 0.1 eV were 0.3 eV from measured ones on average, and anion vacancies' 0.5 eV; any level at which the 4f shell of Ho gains or loses an electron is missing, and so is any charge that needs one."}, "notes": ["Charges from +2 to −4 were calculated, in a supercell of 84 atoms whose images lie 9.5 Å apart. There, at one mean-value k-point, away from Γ, VASP relaxed 31 defect structures with PBEsol, and then, with r²SCAN, the best at each charge that the defect held. A relaxation stops, often at its first step in the second functional, once it is predicted to gain under 4 meV more in the first or 8 meV in the second, and that gain is counted. One that runs out of steps may have up to 50 meV left. The size correction (after Kumagai and Oba) uses a static permittivity of 10.4 to 16.7 by axis.", "The 4f electrons of Ho are held in the core, so any band edge, level or trapping that they would bring is left out.", "Each charge's spin was chosen at a k-point that splits degenerate levels, and in PBEsol unless another came close there, so a higher one may be the true one. Only the nearest neighbours are listed, so longer bonds may be left out.", "In such a compound of V, HSE06's gap may be too wide as well as too narrow, and the levels' depths err with it.", "The remaining notes are on the crystal's structure and ground state.", "r²SCAN puts Cu's and Ag's filled d levels too high, so such a compound's gap is typically 0.8 to 1.5 eV too narrow, and can close."], "caution": "Some of these results are doubtful; see the notes after them.", "structure": {"cell": {"a": 5.509, "c": 7.215}, "sites": [["Ag", "2d", "1/3", "2/3", 0.3175], ["Ba", "1a", 0, 0, 0], ["Mg", "1b", 0, 0, 0.5], ["V", "2d", "1/3", "2/3", 0.7489], ["O", "2d", "1/3", "2/3", 0.9815], ["O", "6g", 0.0897, 0.3331, 0.6757]], "relaxed_in": "r²SCAN", "starting_structure": "a calculated one from the Materials Cloud three-dimensional crystals database, as copied in the data set Massive Atomic Diversity"}, "values": {"host_band_gap_eV": 4.42, "stable_charges": null, "transition_levels": [{"charges": "+2/+1", "above_valence_band_eV": 2.9, "below_conduction_band_eV": 1.52}, {"charges": "+1/-2", "above_valence_band_eV": null, "below_conduction_band_eV": null}]}, "ground_state": {"method": "r²SCAN", "program": "our DFT code", "energy_above_hull_meV_per_atom": 0, "magnetic_order": "none"}, "notes_on_the_results": {"notes": ["VASP then ran HSE06 on five of the defect's structures and on the perfect cell, with the atoms held. Those are the states that were stable in r²SCAN or might become so, and the hybrid hasn't tested any other charge. The valence-band top is the perfect cell's highest level, moved by r²SCAN's step from its k-point to the true top, and the gap of 4.4 eV is HSE06's by our DFT code.", "The study in r²SCAN has these doubts. At a charge of −1, but for the move of the conduction-band bottom to HSE06's, electrons are bound hardly more deeply than in the perfect crystal, if at all, and may lie on the host. So that charge isn't counted. Whether a charge more negative than 0 is stable isn't known, since that turns on an energy that this method can't give. The hybrid ran only on its structures, so a level beside a charge of −1 isn't settled here either.", "As the Fermi level rises through the gap, the defect's charge seems to go from +2 to +1, then −2. (+2/+1) lies 2.90 eV above the valence-band top and 1.52 eV below the conduction-band bottom. (+1/−2) isn't settled, and came out 3.35 eV above the valence-band top and 1.07 eV below the conduction-band bottom. It takes more than one electron at once (negative U), and there the charge 0 lies 0.49 eV higher and −1 lies 0.52 eV higher.", "Counting from the valence-band top, the study from r²SCAN's energies, in the same gap, has (+2/+1) at 3.21 eV; (+1/0) at 3.61 eV; (0/−1) at 3.65 eV; (−1/−2) at 3.75 eV. Not all of that study's levels are settled.", "At a charge of +2, it has 5 O at 2.20 to 2.69 Å, where Ag had 4 O at 2.33 to 2.42 Å. At a charge of +1, with one unpaired electron and 87% of the atoms' spin on one V, it has 6 O at 2.13 to 2.54 Å, where Ag had 4 O at 2.33 to 2.42 Å, and lies 0.3 Å off the site. At a charge of −2, with four unpaired electrons and 93% of the atoms' spin on four V, it has 7 O at 2.20 to 2.59 Å, where Ag had 4 O at 2.33 to 2.42 Å, and lies 0.4 Å off the site.", "At a charge of 0, HSE06 leaves a force of 2.1 eV/Å, net of any in the perfect cell, on an atom of a localised state that misses being stable by 0.49 eV, so that state might gain up to some tenths of an eV by relaxing."]}, "run_times": {"this_property": ["Our DFT code, r²SCAN single point (14 atoms, 4×4×4 k-mesh): 8 s on 4 vCPUs (AMD EPYC).", "Our DFT code, HSE06 single point with band energies (14 atoms, 24 k-points, bands at 2 k-points): 29 s on 16 vCPUs (AMD EPYC).", "Our DFT code, r²SCAN single point with band energies (14 atoms, 108 k-points, bands at 4 k-points): 10 s on 4 vCPUs (AMD EPYC).", "Our DFT code, r²SCAN DFPT Γ-point phonons, permittivity and Born charges with their ground state (14 atoms, 4×4×4 k-mesh, further k-points of its own for the field's response): 22 s on 16 vCPUs (AMD EPYC).", "Our DFT code, r²SCAN DFPT Γ-point phonons with their ground state (14 atoms, 192 k-points): 46 s on 16 vCPUs (AMD EPYC).", "pydefect, finite-size charge corrections, 34 runs: 2 to 3 s each on 4 vCPUs, summing to 85 s.", "Its runs, timed or not, include those on the perfect crystal, and the semilocal search for the defect's structures."]}}